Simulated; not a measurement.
{"formula": "FrSeH", "space_group": "I4/m", "property": "refractive index and optical absorption", "method": {"name": "r²SCAN+rVV10 by independent particles, moved to HSE06's gap, without excitons, local fields, phonons or spin–orbit coupling", "program": "dft", "known_error": "In our tests on 54 crystals with direct gaps over 1.2 eV, it missed the refractive index measured below the gap by 3% on average, while Abbe numbers were about a quarter too high, and absorption near the edge was often only half the measured."}, "notes": ["The onsets share the error of HSE06's gap. In our tests on 150 semiconductors to which it gave 1 to 4 eV, HSE06 missed the measured gap by 0.3 eV on average, and was up to about 1 eV too narrow in ionic ones.", "The remaining notes are on the crystal's structure and ground state.", "Nearly all the compounds of Fr from which the hull is built are copies of like elements' compounds, so a missing competing phase is likelier than usual.", "The gap in r²SCAN+rVV10 is typically 20 to 30% too narrow, by our tests.", "With spin–orbit coupling a gap in r²SCAN+rVV10 is usually too narrow, so it needn't be nearer the real one than the gap without."], "caution": "Some of these results are doubtful; see the notes after them.", "values": {"refractive_index_at_long_wavelengths": 1.97, "electronic_permittivity": 3.87, "refractive_index_at_589_nm": 2.04, "refractive_index_at_589_nm_by_polarisation": {"across c": 2.07, "along c": 1.98}, "birefringence_at_long_wavelengths": 0.074, "birefringence_at_589_nm": 0.087, "abbe_number": 19, "onset_of_direct_absorption_at_1_per_μm_eV": 3.81, "onset_above_band_gap_eV": 0.09, "onset_of_direct_absorption_at_10_per_μm_eV": 4.33, "direct_absorption_at_589_nm_per_μm": 0, "efficiency_of_an_ideal_solar_cell_0.5_μm_thick_by_direct_absorption_percent": 0.3}, "structure": {"cell": {"a": 8.568, "c": 9.547}, "sites": [["Fr", "4d", 0, 0.5, 0.25], ["Fr", "4e", 0, 0, 0.2408], ["H", "8h", 0.2542, 0.4199, 0], ["Se", "8h", 0.247, 0.7475, 0]], "relaxed_in": "r²SCAN+rVV10", "starting_structure": "a guess, made by putting other elements into another crystal's structure, with its cell estimated from like compounds, by learned potentials and a fit to DFT's volumes"}, "ground_state": {"method": "r²SCAN+rVV10", "program": "dft", "energy_above_hull_meV_per_atom": 0, "magnetic_order": "none"}, "notes_on_the_results": {"notes": ["Every transition is moved up by 0.44 eV, which makes the least direct gap 3.71 eV, as in HSE06. That is also its band gap.", "The transition across r²SCAN+rVV10's least direct gap, at Γ, is allowed: its Kane energy 2|p|²/m is 2.23 eV, as a mean over polarisations (0.00 across c and 6.7 along c). That is summed over the 2 transitions within about 0.03 eV of the lowest. Another strong transition lies only 0.09 eV higher, and isn't counted.", "Some polarisation reaches 1 per μm at 3.74 eV, and at 3.83 eV all of them do, a spread of 0.08 eV. By axis, it is first reached at 3.83 eV across c and 3.74 eV along c.", "Up to 11 eV, the mean ε₂, smoothed by 0.1 eV, has peaks of 5.4 at 5.3 eV, 4.2 at 7.9 eV and 3.5 at 8.9 eV.", "Spin–orbit coupling, which is left out, narrows the least direct gap by 0.18 eV, and may move the onsets by as much."]}, "run_times": {"this_property": ["HSE06 single point with band energies (12 atoms, 16 k-points, bands at 2 k-points): 15 s on 16 vCPUs (Intel Xeon).", "r²SCAN+rVV10 single point with independent-particle optics, 2 runs (12 atoms, 4×4×4 k-mesh): 43 s (1 k-point for the optics, 27 empty bands) and 8.2 min (62 empty bands, k·p interpolation between the k-points) on 4 vCPUs (Intel Xeon).", "Together these used 40 vCPU-minutes."]}}